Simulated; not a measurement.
{"material": "amorphous SiO₂/largely crystalline HfO₂ with an oxide layer of 50% Ge and 50% Mo", "family": "dipole layers between amorphous silica and largely crystalline hafnia", "design": {"dopant": "Mo", "codopant": "Ge", "share": 50}, "added_cations_1e14_per_cm2": {"Ge": 3.63, "Mo": 3.63}, "method": "Learned potentials made this structure. NEP89 quenched the two films, and PET-MAD relaxed them, and then, with every mass set to 25 u, melted the middle of the stack at 5000 K, held it at 3200 K for 4.5 ps, cooled it to 1400 K in 9 ps and then to 100 K, and relaxed it. r²SCAN at 500 eV (PAW, Γ point, dipole correction) then relaxed it for up to 12 steps, towards 0.12 eV/Å. Atoms tagged 0 stayed where the potentials put them, and those tagged 2 moved as one body. The undoped stacks' and crystalline oxides' values were calculated beforehand in the DFT code, with the same PAW files. A threshold shift is the vacuum step of a blank, which is the same stack with a layer of HfO₂, less this stack's.", "check_against_measurements": "This method missed its check: for six elements, differences between mean shifts were 0.32 V off, where 0.25 was allowed and predicting no change gives 0.44. That supports a large change's direction, and not its size. The other quantities are unchecked. No measured shift was compared for Ge. No measured shift was compared for Mo.", "limits": "There is no silicon channel, gate metal or fixed charge, and the layer was put at the interface by hand. The potentials have no explicit long-range electrostatics. PET-MAD's energies favour large dipoles more than r²SCAN's do, so it probably exaggerates differences between layers. The slab's free faces can set its gap. The melt's height is fixed by an assumed volume for each oxide, which the added thickness mostly repeats.", "note": "This is one small glass. Its step scatters from glass to glass by 0.6 to 1.2 V, depending on the layer, so only the mean of many is a prediction. A state's shares are as the DFT code divides it among the atoms, and another division would give other shares.", "zero_of_the_shifts": "The blank only adds HfO₂ to HfO₂, which should shift nothing, yet its vacuum step lies 0.26 ± 0.05 V from that of the stack with no layer, for an unknown cause. So the zero of these shifts is unsure by about that much, and those from the blank were mostly more negative than the measured ones.", "threshold_shift_of_all_cells_V": {"mean": -0.362, "standard_error": 0.067, "cells": 127, "mean_from_the_stack_with_no_layer": -0.097}, "r2SCAN": {"vacuum_step_hafnia_less_silica_eV": 0.116, "slab_gap_eV": 1.063, "highest_filled_state_shares": {"O": 0.95, "Si": 0.0, "Hf": 0.05, "Mo": 0.0, "Ge": 0.0}, "lowest_empty_state_shares": {"O": 0.38, "Si": 0.01, "Hf": 0.01, "Mo": 0.59, "Ge": 0.02}, "threshold_shift_V": -1.64, "largest_force_left_eV_per_angstrom": 0.075, "dopants": {"Ge": {"effective_coordination_number": 3.92, "oxygen_bond_angstrom": 1.746, "share_of_its_oxygens_on_Si": 0.12, "share_of_its_oxygens_on_Hf": 0.69}, "Mo": {"effective_coordination_number": 3.97, "oxygen_bond_angstrom": 1.776, "share_of_its_oxygens_on_Si": 0.25, "share_of_its_oxygens_on_Hf": 0.19}}, "Si_O_Si_bridges": 44, "oxygens_on_one_Si": 8, "O_O_bonds": 0}, "structure_from_the_learned_potentials": {"cell_angstrom": [10.5, 10.5, 30.0], "elements": "O Si Si O O O Si O O O O Si O Si Si O Si Si O O O Si Si O O O O O O O O O Si O O O Si Si O O O Si O O O O Si O Si O Si O O O O Si O O Si Si O O Si Si O O Si O Si O O O Hf O O Hf O O Hf O O O Hf Hf Hf O O Hf O O Hf O O Hf O O O Hf O O O O O O Hf Hf O O O O O O O O O O O Hf Hf O O O O O O Hf Hf O O Hf O O Hf Hf Hf O O O O Hf O Hf Hf Hf Mo O O Mo O O O O O O O O Mo Ge O O Ge O O O O Ge Ge O O Mo O O", "tags": "1101111001111010111110111011011110010100000000110000011001111100100100001221221122211221221112221111111221112112122212211121221222112222211112211111111111111111111111111111", "positions_angstrom": [[1.639, 2.612, 9.588], [1.625, 7.832, 9.331], [0.545, 3.571, 8.845], [2.675, 3.817, 14.226], [10.025, 4.155, 9.956], [8.648, 3.304, 11.908], [5.216, 2.206, 11.817], [4.433, 6.752, 5.258], [5.133, 9.379, 5.754], [9.52, 10.28, 10.831], [4.863, 5.492, 9.512], [9.567, 6.929, 10.996], [10.127, 9.874, 13.296], [8.955, 9.348, 6.895], [6.293, 10.387, 13.794], [5.259, 4.156, 5.314], [9.056, 4.532, 12.892], [8.937, 9.584, 12.162], [6.51, 7.238, 16.544], [5.835, 1.746, 10.361], [7.655, 4.997, 13.556], [8.358, 6.497, 8.149], [3.301, 9.735, 11.069], [5.804, 3.63, 12.301], [3.651, 2.519, 11.509], [4.256, 7.725, 7.696], [8.676, 6.568, 9.716], [9.746, 5.726, 12.044], [6.817, 6.023, 8.072], [5.468, 1.091, 13.015], [8.788, 8.027, 11.894], [7.59, 10.156, 12.827], [5.794, 0.323, 9.517], [9.848, 2.943, 7.871], [9.446, 10.3, 8.109], [3.462, 9.102, 12.542], [4.066, 5.213, 5.692], [2.178, 2.068, 11.028], [5.896, 3.523, 7.725], [5.955, 1.586, 5.799], [10.474, 4.151, 5.582], [6.244, 3.152, 6.179], [1.408, 8.662, 7.932], [2.59, 8.597, 5.691], [10.284, 9.016, 5.97], [8.441, 7.936, 7.469], [8.603, 3.373, 10.296], [8.598, 1.873, 9.717], [6.064, 0.06, 6.413], [7.864, 3.404, 5.992], [1.165, 8.214, 6.399], [2.559, 4.74, 5.245], [1.379, 4.453, 7.748], [7.262, 10.144, 9.59], [2.254, 0.459, 11.028], [1.242, 4.994, 6.196], [0.971, 6.608, 6.228], [2.391, 6.427, 9.103], [6.058, 4.815, 13.371], [8.747, 0.295, 9.5], [4.759, 10.006, 10.439], [7.273, 4.162, 9.813], [9.262, 3.897, 6.657], [3.867, 6.323, 8.485], [2.721, 8.632, 10.123], [5.434, 0.229, 7.913], [4.122, 8.143, 6.098], [0.394, 7.558, 10.328], [6.134, 4.733, 8.786], [9.126, 5.378, 7.298], [7.634, 10.082, 6.256], [3.843, 5.244, 7.292], [5.415, 8.761, 16.172], [5.574, 7.735, 22.938], [5.572, 10.458, 22.745], [0.402, 2.377, 19.235], [9.073, 7.735, 22.937], [7.325, 5.249, 24.7], [10.464, 7.306, 19.251], [5.758, 1.991, 19.082], [9.076, 10.458, 22.745], [0.323, 2.808, 24.75], [9.073, 3.956, 24.327], [9.001, 4.835, 20.713], [8.747, 3.996, 17.465], [3.822, 5.249, 24.7], [9.071, 2.484, 22.937], [3.638, 7.585, 19.076], [3.822, 8.057, 24.752], [7.323, 2.807, 24.755], [9.049, 10.152, 20.634], [0.222, 1.087, 21.035], [6.68, 4.924, 18.717], [9.075, 9.205, 24.328], [0.324, 8.057, 24.751], [0.324, 10.5, 24.702], [10.41, 2.929, 17.401], [2.124, 4.974, 20.562], [7.482, 6.331, 21.106], [9.809, 5.47, 16.212], [7.047, 3.852, 21.051], [2.002, 1.033, 18.987], [8.816, 1.643, 14.335], [0.322, 5.25, 24.7], [2.074, 3.955, 24.326], [7.926, 0.426, 17.226], [3.838, 6.39, 20.986], [8.722, 3.102, 19.42], [7.323, 10.498, 24.702], [3.543, 1.285, 21.057], [0.335, 3.828, 20.738], [9.075, 5.209, 22.742], [7.716, 2.266, 17.071], [2.074, 10.458, 22.745], [5.574, 5.209, 22.744], [5.574, 2.484, 22.939], [7.646, 1.199, 21.107], [5.574, 3.956, 24.327], [7.323, 6.62, 23.226], [2.118, 3.535, 19.092], [9.611, 10.273, 16.154], [0.199, 6.341, 21.06], [2.074, 2.483, 22.937], [3.291, 9.053, 20.172], [3.824, 2.808, 24.753], [3.823, 1.369, 23.228], [5.722, 5.416, 20.589], [7.324, 8.057, 24.754], [2.072, 5.209, 22.743], [2.074, 9.205, 24.327], [4.138, 3.999, 20.387], [3.823, 7.324, 15.003], [0.322, 6.619, 23.226], [5.574, 9.205, 24.328], [0.322, 1.369, 23.227], [2.073, 7.735, 22.935], [3.823, 10.499, 24.703], [5.67, 7.238, 19.288], [5.502, 6.298, 12.912], [1.968, 10.389, 20.653], [6.628, 0.041, 15.417], [7.322, 1.369, 23.228], [3.823, 6.62, 23.226], [3.758, 2.295, 19.4], [0.729, 6.447, 16.043], [3.728, 2.847, 16.72], [9.086, 0.545, 18.844], [10.068, 0.59, 14.658], [7.36, 4.703, 16.176], [2.105, 5.203, 16.316], [6.495, 9.568, 17.906], [4.508, 5.42, 17.093], [7.277, 9.195, 20.722], [10.192, 4.046, 13.968], [1.962, 6.423, 19.124], [0.719, 7.173, 14.514], [4.04, 7.438, 13.279], [7.001, 8.406, 19.235], [0.623, 7.722, 17.296], [0.33, 9.058, 20.302], [6.29, 5.602, 17.141], [8.686, 8.182, 18.808], [3.902, 8.561, 17.366], [5.162, 4.41, 14.701], [2.811, 6.492, 12.627], [7.135, 2.433, 20.024], [1.166, 3.156, 13.748], [1.098, 2.587, 12.114], [1.062, 1.624, 14.716], [3.663, 4.291, 15.832], [5.476, 8.991, 14.025], [9.449, 5.543, 18.86]]}, "structure_after_r2SCAN": {"cell_angstrom": [10.5, 10.5, 30.0], "elements": "O Si Si O O O Si O O O O Si O Si Si O Si Si O O O Si Si O O O O O O O O O Si O O O Si Si O O O Si O O O O Si O Si O Si O O O O Si O O Si Si O O Si Si O O Si O Si O O O Hf O O Hf O O Hf O O O Hf Hf Hf O O Hf O O Hf O O Hf O O O Hf O O O O O O Hf Hf O O O O O O O O O O O Hf Hf O O O O O O Hf Hf O O Hf O O Hf Hf Hf O O O O Hf O Hf Hf Hf Mo O O Mo O O O O O O O O Mo Ge O O Ge O O O O Ge Ge O O Mo O O", "tags": "1101111001111010111110111011011110010100000000110000011001111100100100001221221122211221221112221111111221112112122212211121221222112222211112211111111111111111111111111111", "positions_angstrom": [[1.626, 2.621, 9.585], [1.644, 7.915, 9.363], [0.545, 3.571, 8.845], [2.71, 4.074, 14.29], [10.039, 4.213, 9.927], [8.7, 3.407, 11.912], [5.253, 2.437, 11.716], [4.433, 6.752, 5.258], [5.133, 9.379, 5.754], [9.57, 10.321, 10.81], [4.862, 5.485, 9.503], [9.564, 7.027, 10.99], [10.109, 9.965, 13.318], [8.955, 9.348, 6.895], [6.329, 10.668, 13.702], [5.259, 4.156, 5.314], [9.104, 4.643, 12.892], [8.958, 9.681, 12.164], [6.496, 7.845, 16.562], [5.848, 1.886, 10.273], [7.714, 5.097, 13.553], [8.358, 6.497, 8.149], [3.309, 9.884, 11.092], [5.841, 3.843, 12.253], [3.709, 2.793, 11.368], [4.256, 7.725, 7.696], [8.688, 6.618, 9.71], [9.786, 5.823, 12.023], [6.817, 6.023, 8.072], [5.472, 1.31, 12.886], [8.771, 8.122, 11.885], [7.598, 10.334, 12.727], [5.806, 0.419, 9.51], [9.848, 2.943, 7.871], [9.446, 10.3, 8.109], [3.487, 9.211, 12.533], [4.066, 5.213, 5.692], [2.23, 2.251, 11.053], [5.896, 3.523, 7.725], [5.955, 1.586, 5.799], [10.474, 4.151, 5.582], [6.244, 3.152, 6.179], [1.408, 8.662, 7.932], [2.59, 8.597, 5.691], [10.284, 9.016, 5.97], [8.441, 7.936, 7.469], [8.633, 3.428, 10.304], [8.642, 1.919, 9.744], [6.064, 0.06, 6.413], [7.864, 3.404, 5.992], [1.165, 8.214, 6.399], [2.559, 4.74, 5.245], [1.379, 4.453, 7.748], [7.27, 10.235, 9.599], [2.328, 0.654, 11.199], [1.242, 4.994, 6.196], [0.971, 6.608, 6.228], [2.435, 6.511, 9.178], [6.116, 4.997, 13.368], [8.773, 0.34, 9.502], [4.761, 10.133, 10.437], [7.296, 4.189, 9.799], [9.262, 3.897, 6.657], [3.867, 6.323, 8.485], [2.652, 8.863, 10.1], [5.434, 0.229, 7.913], [4.122, 8.143, 6.098], [0.4, 7.64, 10.332], [6.134, 4.733, 8.786], [9.126, 5.378, 7.298], [7.634, 10.082, 6.256], [3.843, 5.244, 7.292], [5.446, 9.369, 16.174], [5.58, 8.513, 22.876], [5.579, 11.236, 22.682], [0.461, 3.148, 19.198], [9.08, 8.512, 22.874], [7.332, 6.026, 24.637], [10.465, 8.018, 19.125], [5.774, 2.762, 19.002], [9.082, 11.236, 22.683], [0.329, 3.586, 24.687], [9.08, 4.734, 24.264], [9.016, 5.575, 20.647], [8.826, 4.638, 17.358], [3.829, 6.027, 24.638], [9.078, 3.262, 22.874], [3.649, 8.31, 19.059], [3.829, 8.835, 24.689], [7.33, 3.585, 24.693], [9.067, 10.94, 20.61], [0.235, 1.85, 20.958], [6.715, 5.605, 18.709], [9.081, 9.983, 24.266], [0.331, 8.835, 24.689], [0.331, 11.277, 24.64], [10.495, 3.607, 17.331], [2.133, 5.728, 20.527], [7.504, 7.069, 21.022], [9.875, 6.043, 16.0], [7.078, 4.582, 21.012], [2.012, 1.787, 18.927], [8.928, 1.859, 14.14], [0.329, 6.027, 24.638], [2.081, 4.733, 24.264], [7.952, 1.062, 17.126], [3.842, 7.152, 20.931], [8.748, 3.806, 19.333], [7.33, 11.276, 24.64], [3.533, 2.038, 20.988], [0.354, 4.579, 20.722], [9.082, 5.986, 22.68], [7.822, 2.905, 16.893], [2.081, 11.235, 22.683], [5.581, 5.987, 22.681], [5.581, 3.262, 22.877], [7.639, 1.941, 21.036], [5.581, 4.733, 24.264], [7.33, 7.398, 23.164], [2.139, 4.307, 19.053], [9.614, 10.703, 16.16], [0.172, 7.113, 20.963], [2.081, 3.261, 22.875], [3.298, 9.847, 20.039], [3.83, 3.586, 24.69], [3.83, 2.146, 23.166], [5.733, 6.144, 20.561], [7.331, 8.834, 24.691], [2.079, 5.986, 22.681], [2.08, 9.982, 24.265], [4.148, 4.748, 20.346], [3.857, 7.482, 14.961], [0.329, 7.397, 23.163], [5.581, 9.983, 24.266], [0.329, 2.147, 23.164], [2.08, 8.513, 22.873], [3.83, 11.277, 24.641], [5.674, 7.943, 19.238], [5.64, 6.502, 12.908], [1.968, 11.144, 20.59], [6.687, 0.525, 15.272], [7.329, 2.147, 23.166], [3.83, 7.398, 23.163], [3.774, 3.05, 19.334], [0.838, 6.964, 15.939], [3.727, 3.305, 16.837], [9.014, 1.197, 18.758], [10.13, 0.795, 14.588], [7.401, 5.376, 16.104], [2.178, 5.674, 16.259], [6.479, 10.239, 17.826], [4.588, 5.848, 17.008], [7.407, 9.842, 20.588], [10.234, 4.221, 13.992], [1.979, 7.166, 19.078], [0.94, 7.66, 14.4], [4.131, 7.588, 13.269], [7.062, 9.045, 19.118], [0.676, 8.276, 17.142], [0.3, 9.811, 20.149], [6.337, 6.209, 17.123], [8.652, 8.697, 18.518], [3.86, 9.111, 17.232], [5.208, 4.616, 14.696], [2.962, 6.577, 12.606], [7.151, 3.184, 19.952], [1.238, 3.387, 13.78], [1.197, 2.88, 12.118], [1.151, 1.801, 14.642], [3.716, 4.698, 15.849], [5.494, 9.309, 14.04], [9.546, 6.184, 18.754]]}, "run_times": ["melt and quench of 2 cells with the learned potential PET-MAD, 64 runs (172 atoms): 2,213 to 8,244 s each on 4 vCPUs (AMD EPYC, Intel Xeon).", "r²SCAN relaxation, 128 runs (172 atoms): 115 to 1,035 s each on 16 vCPUs (AMD EPYC, Intel Xeon).", "HSE06 single point, 4 runs (172 atoms): 483 to 725 s each on 16 vCPUs (AMD EPYC, Intel Xeon)."]}